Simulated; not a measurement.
{"formula": "CoIrSi", "space_group": "P4/nmm", "property": "plasma frequency and Fermi velocity", "method": {"name": "r²SCAN", "program": "The DFT code and BoltzTraP2 26.3.1", "known_error": "In our tests on 28 metals, its plasma frequencies missed the measured ones by 13% in the median and were mostly too high, most of all in the magnets Fe and FeSn, at 1.7 and 2.6 times the measured."}, "notes": ["BoltzTraP2 interpolated the bands from 250 irreducible k-points. The sums over the Fermi surface are at 300 K, without spin–orbit coupling. The plasma frequency is Drude's, unscreened. All electrons are taken to have one mean free path λ, which isn't calculated. Correlations that make electrons heavier are left out.", "These are the figures of the magnetic order that is given, and can change much with that order.", "The remaining notes are on the crystal's structure and ground state.", "r²SCAN puts the magnetic metals Cr, Fe and Co too low in energy beside many of their compounds, so one that has been made can seem unstable, most of all where that element is among its competing phases.", "r²SCAN can give a metal moments that are too large, or that the real one lacks, and can choose the wrong order."], "caution": "The crystal's structure or ground state is in some doubt; see the notes after the results.", "structure": {"origin_choice": 2, "cell": {"a": 3.569, "c": 5.835}, "sites": [["Co", "2a", 0.75, 0.25, 0], ["Ir", "2c", 0.25, 0.25, 0.3458], ["Si", "2c", 0.25, 0.25, 0.7463]], "relaxed_in": "r²SCAN", "starting_structure": "a calculated one from the Alexandria database"}, "values": {"plasma_frequency_eV": 3.19, "rms_fermi_velocity_1e5_m_per_s": 2.81, "resistivity_times_mean_free_path_1e-16_ohm_m2": 18.0, "lowest_plasma_frequency_eV": 2.97, "highest_plasma_frequency_eV": 3.59, "resistivity_times_mean_free_path_along_best_axis_1e-16_ohm_m2": 15.2, "resistivity_times_mean_free_path_along_worst_axis_1e-16_ohm_m2": 19.8, "spin_polarisation_of_current_percent": 45}, "ground_state": {"method": "r²SCAN", "program": "dft", "energy_above_hull_meV_per_atom": 115, "magnetic_order": "ferromagnetic"}, "notes_on_the_results": {"notes": ["The plasma frequency is 2.97 eV in the ab plane and 3.59 along c, with a root mean square of 3.19.", "The resistivity times λ is 19.8 × 10⁻¹⁶ Ω m² in the ab plane and 15.2 along c, with a harmonic mean of 18.0.", "The mean plasma frequency is 2.71 eV for the majority spin and 1.68 eV for the minority spin, which add in squares. In these sums the two spins have 0.10 and 0.51 states per eV and atom, with root-mean-square velocities of 5.89 and 1.62 × 10⁵ m/s. With one relaxation time, the current's spin polarisation is 45%, in favour of the majority spin.", "The remaining notes are on the crystal's structure and ground state.", "Another structure of this formula, one built by analogy with a form of MnIrSi, in space group Pnma, lies 83 meV per atom below the crystal."]}, "run_times": {"this_property": ["r²SCAN single point with band energies, 3 runs (6 atoms, 1,536 k-points, spin-polarised): from 7 s (bands at 250 k-points) to 13 s (bands at 320 k-points) on 16 vCPUs, summing to 32 s.", "BoltzTraP2, band interpolation and Boltzmann transport, 2 runs (6 atoms, 10 bands): 13 s (105 irreducible k-points) and 14 s (250 irreducible k-points) on 4 vCPUs (Intel Xeon).", "Together these used 10 vCPU-minutes."]}}